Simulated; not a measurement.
{"formula": "Ba2Ag2TeSF2", "space_group": "P4mm", "property": "spin–orbit splittings at the band edges", "method": {"name": "r²SCAN with spin–orbit coupling", "program": "dft", "known_error": "In our tests on 11 semiconductors with no atom heavier than tellurium, r²SCAN's split-off energies were typically 5% under the measured ones (in Carrier and Wei, arXiv:cond-mat/0403409), while its gaps are usually too narrow, and its spin splittings have had only one test against measurement (Sakano et al., arXiv:1205.3005)."}, "notes": ["The bands, and so the gap, were made self-consistent with spin–orbit coupling, with no atom moved.", "The remaining notes are on the crystal's structure and ground state.", "r²SCAN puts Cu's and Ag's filled d levels too high, so such a compound's gap is typically 0.6 to 1.1 eV too narrow, and can close.", "With spin–orbit coupling a gap in r²SCAN is usually too narrow, so it needn't be nearer the real one than the gap without."], "structure": {"cell": {"a": 4.389, "c": 9.609}, "sites": [["Ag", "2c", 0.5, 0, 0], ["Ba", "1a", 0, 0, 0.3124], ["Ba", "1b", 0.5, 0.5, 0.6223], ["Te", "1a", 0, 0, 0.8064], ["S", "1b", 0.5, 0.5, 0.1673], ["F", "2c", 0.5, 0, 0.4706]], "relaxed_in": "r²SCAN", "starting_structure": "a calculated one from the Open Quantum Materials Database"}, "values": {"r²SCAN_gap_without_the_coupling_eV": 1.79, "r²SCAN_gap_with_the_coupling_eV": 1.64, "valence_top_at": "Γ", "conduction_bottom_at": "Γ", "valence_spin_splitting_meV": 0, "valence_spin_splitting_coefficient_α_eV_Å": 0.1, "conduction_spin_splitting_meV": 0, "conduction_spin_splitting_coefficient_α_eV_Å": 0.13}, "ground_state": {"method": "r²SCAN", "program": "dft", "energy_above_hull_meV_per_atom": 12, "magnetic_order": "none"}, "notes_on_the_results": {"notes": ["Without the coupling, neither edge is a threefold level that lies clear of the other bands, so no split-off energy is given.", "Spins at the valence edge: the band's two branches lie within 1 meV of each other. Near Γ they part by 2αk, with a linear coefficient α of 0.10 eV Å across [0 0 1] and next to nothing along it. The two branches carry next to no spin.", "Spins at the conduction edge: the band's two branches lie within 1 meV of each other. Near Γ they part by 2αk, with a linear coefficient α of 0.13 eV Å across [0 0 1] and next to nothing along it. The spins circle round the point at right angles to k, in Rashba's pattern. Their component along any one axis makes up at most 50% of their squared length, with each direction of k weighted by its splitting squared. Rashba's pattern makes up 100% of the spins' squared length, with the same weights."]}, "run_times": {"this_property": ["r²SCAN+SOC single point with band energies (8 atoms, 64 k-points, with a search for the band edges over many further k-points): 29 s on 16 vCPUs (AMD EPYC)."]}}